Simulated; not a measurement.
{"formula": "ScTi3Fe8", "space_group": "R3m", "property": "magnetic moments under pressure", "method": {"name": "r²SCAN, from cells of slightly less and more volume with the shape and atoms relaxed, at 0 K", "program": "dft", "known_error": "In our tests of r²SCAN on three strongly magnetic metals, the net moment's fall with pressure was within 12% of the measured one in two of them, but three times too small in YFe₂, and in 29 crystals whose d ln m/d ln V was 1 or more, another meta-GGA found no magnetic order in half, and typically differed by a factor of two in the rest."}, "notes": ["The remaining notes are on the crystal's structure and ground state.", "r²SCAN puts the magnetic metals Cr, Fe and Co too low in energy beside many of their compounds, so one that has been made can seem unstable, most of all where that element is among its competing phases.", "r²SCAN can give a metal moments that are too large, or that the real one lacks, and can choose the wrong order."], "structure": {"cell": {"a": 4.871, "c": 23.869}, "sites": [["Sc", "3a", 0, 0, 0], ["Ti", "3a", 0, 0, 0.1256], ["Ti", "3a", 0, 0, 0.4998], ["Ti", "3a", 0, 0, 0.6241], ["Fe", "3a", 0, 0, 0.3124], ["Fe", "3a", 0, 0, 0.8125], ["Fe", "9b", 0.1662, 0.8338, 0.3968], ["Fe", "9b", 0.1671, 0.8329, 0.8948]], "relaxed_in": "r²SCAN", "starting_structure": "a guess, made by putting other elements into another crystal's structure, and relaxing or resizing it with learned potentials"}, "values": {"log_moment_slope_with_log_volume": 1.06, "hydrostatic_bulk_modulus_GPa": 138}, "ground_state": {"method": "r²SCAN", "program": "dft", "energy_above_hull_meV_per_atom": 1, "magnetic_order": "ferrimagnetic"}, "notes_on_the_results": {"notes": ["With 2% less and more volume (steps of 0.02 in ln V), and the shape and atoms relaxed, in the same magnetic order, the pressure changes by +2.88 and −2.64 GPa, which is a bulk modulus of 138 GPa. Each 1% of volume changes a by 0.34% and c by 0.33%.", "The integral of the spin density's size, which is 2.25 μB per atom, changes by −2.16% when squeezed and by +2.09% when stretched, so d ln m/d ln V is 1.06. The net moment changes by −0.149 and +0.152 μB per formula unit."]}, "run_times": {"this_property": ["r²SCAN relaxation in a fixed cell, 5 runs (12 atoms, 500 k-points, spin-polarised): from 21 s (1 step) to 37 s (3 steps) on 16 vCPUs (AMD EPYC), summing to 2.5 min."]}}